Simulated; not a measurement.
{"formula": "RbCoTc2O8", "space_group": "P-3", "property": "band gap", "method": {"name": "HSE06, without phonons or spin–orbit coupling", "program": "dft", "known_error": "In our tests on 44 magnetic insulators of 3d metals, HSE06 missed the measured gap, mostly an edge of absorption, by 0.7 eV on average, and was usually too wide."}, "notes": ["The least direct gap is taken within one spin.", "HSE06's band edges were sought on its k-mesh, at points where the ground state's bands lie at or near their edges, and where its own levels pointed to a narrower gap. So a place that symmetry doesn't fix is usually taken from those bands, and is only rough.", "An atomic sphere holds only a third to three quarters of a 4d or 5d ion's spin.", "Coordinates of k are in the reciprocal axes of the conventional cell.", "The remaining notes are on the crystal's structure and ground state.", "r²SCAN+U can choose the wrong magnetic order, or give one to a crystal that really has none."], "caution": "Some of these results are doubtful; see the notes after them.", "values": {"band_gap_eV": 0.14, "gap_type": "indirect", "valence_top_at": "L", "conduction_bottom_at": "near k = (0.33, 0, 0.33)", "least_direct_gap_eV": 0.18, "least_direct_gap_at": "L", "sizes_of_the_largest_moments_within_atomic_spheres_μB": {"Co": 2.59, "Tc": 0.2}}, "structure": {"cell": {"a": 5.397, "c": 7.791}, "sites": [["Rb", "1a", 0, 0, 0], ["Co", "1b", 0, 0, 0.5], ["Tc", "2d", "1/3", "2/3", 0.2764], ["O", "2d", "1/3", "2/3", 0.0555], ["O", "6g", 0.0626, 0.3323, 0.345]], "relaxed_in": "r²SCAN+U (U = 2.3 eV on Co)", "starting_structure": "a calculated one from the Alexandria database"}, "ground_state": {"method": "r²SCAN+U", "program": "dft", "energy_above_hull_meV_per_atom": 64, "band_gap_eV": 0.0, "magnetic_order": "ferromagnetic"}, "notes_on_the_results": {"notes": ["Those differ slightly, which adds to the error of any difference between the runs, and can by itself fail a check.", "Both edges belong to the minority spin.", "HSE06's state is the lower of two that were found with the d or f orbitals filled differently, by 10 meV per atom.", "HSE06 can hold up moments and open a false gap in a compound of a 4d or 5d metal that is really a metal, as many ruthenates and molybdates are.", "The remaining notes are on the crystal's structure and ground state.", "The Co ions lie on a symmetry axis and, by a rough count from the net moment, may have their d level partly filled. Uniform strains that split it led to no clearly lower state, but no run started from a Jahn–Teller distortion that alternates from ion to ion. So r²SCAN+U could have missed a gap that needs such a distortion, or an order of the orbitals or charges.", "The ground state's Fermi level lies about 0.3 eV above a gap of about 1.8 eV, with 1 electron between them for every 12 atoms.", "The crystal comes out as a metal with its U, which suits insulators: a U favours moments, and an order of charges or orbitals that would open a gap can be missed."]}, "run_times": {"this_property": ["HSE06 single point with band energies (12 atoms, 81 k-points, bands at 7 k-points, spin-polarised): 5.2 min on 16 vCPUs (AMD EPYC).", "PBEsol+U single point, 6 runs (12 atoms, 18 k-points, spin-polarised): 7 to 13 s each on 4 vCPUs (Intel Xeon), summing to 60 s.", "PBEsol+U search for the lowest filling of the orbitals (12 atoms, 18 k-points, spin-polarised, light settings): 2.5 min on 4 vCPUs (Intel Xeon).", "HSE06 single point with band energies, 2 runs (12 atoms, 81 k-points, bands at 7 k-points, spin-polarised): 83 s to 2.6 min each on 16 vCPUs.", "Together these used 2.7 vCPU-hours."]}}